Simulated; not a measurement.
{"formula": "Ca2ZnPtO6", "space_group": "P2_1/c", "property": "plasma frequency and Fermi velocity", "method": {"name": "r²SCAN", "program": "The DFT code and BoltzTraP2 26.3.1", "known_error": "In our tests on 28 metals, its plasma frequencies missed the measured ones by 13% in the median and were mostly too high, most of all in the magnets Fe and FeSn, at 1.7 and 2.6 times the measured."}, "notes": ["BoltzTraP2 interpolated the bands from 1743 irreducible k-points. The sums over the Fermi surface are at 300 K, without spin–orbit coupling. The plasma frequency is Drude's, unscreened. All electrons are taken to have one mean free path λ, which isn't calculated. Correlations that make electrons heavier are left out.", "These are the figures of the magnetic order that is given, and can change much with that order.", "The remaining notes are on the crystal's structure and ground state.", "Without a U, r²SCAN can turn an insulating oxide or halide with moments into a metal.", "The magnetic orders were compared without spin–orbit coupling, which is strong on Pt, and can change which is lowest.", "r²SCAN can give a metal moments that are too large, or that the real one lacks, and can choose the wrong order."], "caution": "The crystal's structure or ground state is in some doubt; see the notes after the results.", "structure": {"cell": {"a": 5.393, "b": 5.614, "c": 9.351, "beta": 125.09}, "sites": [["Ca", "4e", 0.233, 0.0631, 0.7482], ["Zn", "2a", 0, 0, 0], ["Pt", "2d", 0.5, 0, 0.5], ["O", "4e", 0.1554, 0.1922, 0.4512], ["O", "4e", 0.2603, 0.7094, 0.4469], ["O", "4e", 0.354, 0.0313, 0.2547]], "relaxed_in": "r²SCAN", "starting_structure": "a calculated one from the Alexandria database"}, "values": {"plasma_frequency_eV": 1.27, "rms_fermi_velocity_1e5_m_per_s": 1.32, "resistivity_times_mean_free_path_1e-16_ohm_m2": 43.5, "lowest_plasma_frequency_eV": 1.13, "highest_plasma_frequency_eV": 1.35, "resistivity_times_mean_free_path_along_best_axis_1e-16_ohm_m2": 40.1, "resistivity_times_mean_free_path_along_worst_axis_1e-16_ohm_m2": 51.1, "spin_polarisation_of_current_percent": -97}, "ground_state": {"method": "r²SCAN", "program": "dft", "energy_above_hull_meV_per_atom": 78, "magnetic_order": "ferromagnetic"}, "notes_on_the_results": {"notes": ["The plasma frequency is 1.35 eV along b, 1.34 at 5° from the normal to the ab plane and 1.13 at 5° from a, with a root mean square of 1.27.", "The resistivity times λ is 40.1 × 10⁻¹⁶ Ω m² along b, 40.8 normal to the ab plane and 51.1 along a, with a harmonic mean of 43.5.", "The mean plasma frequency is 0.14 eV for the majority spin and 1.27 eV for the minority spin, which add in squares. In these sums the two spins have 0.01 and 0.40 states per eV and atom, with root-mean-square velocities of 0.82 and 1.33 × 10⁵ m/s. With one relaxation time, the current's spin polarisation is 97%, in favour of the minority spin.", "The remaining notes are on the crystal's structure and ground state.", "By the formula's charges, its Pt has four 5d electrons, and in an octahedron spin–orbit coupling usually leaves such an ion with no moment (J = 0). So the real crystal may well have no moments on Pt, and no order of them. In our tests K₂OsBr₆ and Ba₂YIrO₆ kept their moments even with the coupling, though both are really non-magnetic (Warzanowski et al., doi:10.1103/PhysRevB.108.125120, 2023; and Hammerath et al., arXiv:1707.06027, 2017).", "Spin–orbit coupling takes the ground state's largest spin moment from 0.56 to 0.37 μB."]}, "run_times": {"this_property": ["r²SCAN single point with band energies, 11 runs (20 atoms, 504 k-points, spin-polarised): from 45 s (bands at 96 k-points) to 76 s (bands at 320 k-points) on 16 vCPUs (AMD EPYC), summing to 11 min.", "BoltzTraP2, band interpolation and Boltzmann transport, 4 runs (20 atoms, 11 bands): from 5 s (96 irreducible k-points) to 21 s (1,743 irreducible k-points) on 4 vCPUs (AMD EPYC), summing to 37 s.", "Together these used 3.0 vCPU-hours."]}}